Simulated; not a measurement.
{"formula": "Ni5Pt", "space_group": "Cm", "property": "plasma frequency and Fermi velocity", "method": {"name": "r²SCAN", "program": "The DFT code and BoltzTraP2 26.3.1", "known_error": "In our tests on 28 metals, its plasma frequencies missed the measured ones by 13% in the median and were mostly too high, most of all in the magnets Fe and FeSn, at 1.7 and 2.6 times the measured."}, "notes": ["BoltzTraP2 interpolated the bands from 2143 irreducible k-points. The sums over the Fermi surface are at 300 K, without spin–orbit coupling. The plasma frequency is Drude's, unscreened. All electrons are taken to have one mean free path λ, which isn't calculated. Correlations that make electrons heavier are left out.", "These are the figures of the magnetic order that is given, and can change much with that order.", "The remaining notes are on the crystal's structure and ground state.", "r²SCAN can give a metal moments that are too large, or that the real one lacks, and can choose the wrong order."], "caution": "The crystal's structure or ground state is in some doubt; see the notes after the results.", "structure": {"cell": {"a": 9.32, "b": 2.591, "c": 5.962, "beta": 106.33}, "sites": [["Ni", "2a", 0, 0, 0], ["Ni", "2a", 0.0489, 0, 0.5748], ["Ni", "2a", 0.343, 0, 0.6491], ["Ni", "2a", 0.3891, 0, 0.2665], ["Ni", "2a", 0.6694, 0, 0.3304], ["Pt", "2a", 0.7163, 0, 0.9209]], "relaxed_in": "r²SCAN", "starting_structure": "a calculated one from the Alexandria database"}, "values": {"plasma_frequency_eV": 5.56, "rms_fermi_velocity_1e5_m_per_s": 3.49, "resistivity_times_mean_free_path_1e-16_ohm_m2": 7.68, "lowest_plasma_frequency_eV": 4.77, "highest_plasma_frequency_eV": 6.22, "resistivity_times_mean_free_path_along_best_axis_1e-16_ohm_m2": 5.71, "resistivity_times_mean_free_path_along_worst_axis_1e-16_ohm_m2": 11.9, "spin_polarisation_of_current_percent": 51}, "ground_state": {"method": "r²SCAN", "program": "dft", "energy_above_hull_meV_per_atom": 77, "magnetic_order": "ferromagnetic"}, "notes_on_the_results": {"notes": ["The plasma frequency is 6.22 eV along b, 5.58 at 22° from [101] and 4.77 at 3° from [10−1], with a root mean square of 5.56.", "The resistivity times λ is 5.71 × 10⁻¹⁶ Ω m² along b, 7.61 at 25° from the normal to the ab plane and 11.9 at 2° from [10−1], with a harmonic mean of 7.68.", "The mean plasma frequency is 4.83 eV for the majority spin and 2.74 eV for the minority spin, which add in squares. In these sums the two spins have 0.15 and 0.96 states per eV and atom, with root-mean-square velocities of 8.21 and 1.85 × 10⁵ m/s. With one relaxation time, the current's spin polarisation is 51%, in favour of the majority spin.", "The remaining notes are on the crystal's structure and ground state.", "Another structure of this formula, one from Alexandria in space group Cmmm, lies 69 meV per atom below the crystal."]}, "run_times": {"this_property": ["r²SCAN single point with band energies, 9 runs (6 atoms, 1,536 k-points, spin-polarised): from 42 s (bands at 320 k-points) to 62 s (bands at 536 k-points) on 16 vCPUs (AMD EPYC), summing to 7.6 min.", "BoltzTraP2, band interpolation and Boltzmann transport, 3 runs (6 atoms): from 75 s (18 bands, 300 irreducible k-points) to 1.9 min (19 bands, 2,143 irreducible k-points) on 4 vCPUs (AMD EPYC), summing to 4.5 min.", "Together these used 2.3 vCPU-hours."]}}